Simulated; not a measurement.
{"series": "O going under TiN(100)", "what_changes": "the coverage", "about": "These values are gathered from the members' own records, and the series may have further members that aren't given here. A pair of members is compared in the methods that have both. The methods disagree on it if two put it in opposite orders, each by more than any stated margin, and it's otherwise too close to tell if one is within that margin. Signs are counted likewise. A percentage is null where the mean size is within the margin. Agreement between methods doesn't show that they're right.", "quantities": [{"quantity": "the shallow state's energy over that on the face, in eV", "methods_and_checks": ["Plane-wave PAW DFT in VASP 6.6.1, with its usual datasets at 450 eV. rev-vdW-DF2 made the structures, from the proposals of the learned potential PET-MAD. RPBE, BEEF-vdW and r²SCAN+rVV10 are single points on those, with all lengths scaled to each one's own lattice. The face is an ideal one, in a small cell with no other defect, and energies are electronic unless they say otherwise. The shallow zone is the first 2 to 3 Å under the face, and the deep one the next as many. The values are for one atom going under, while any others stay on the face. Our check against measurements, mostly quoted ones, had only lone atoms in pure metals, with no halogen and only two on a lattice site. It added the interstitials' zero-point energies. For the deepest H's energy against the enthalpy of solution in the bulk, in 14 cases (H), rev-vdW-DF2 was off by a mean 0.11 eV (24% of their mean size), and by 21% in the changes between them, which met our mark. The first figure is 42% in RPBE, 52% in BEEF-vdW and 23% in r²SCAN+rVV10. For the face's state against the deepest, beside the enthalpy of segregation, in 15 cases (C, S, Si and H), rev-vdW-DF2 was off by a mean 0.29 eV (23% of their mean size), and by 56% in the changes between them, which missed our mark. The first figure is 25% in RPBE, 25% in BEEF-vdW and 30% in r²SCAN+rVV10. Those on a lattice site were off by 0.70 eV (50%) and 0.75 eV (79%), against measurements that we had marked beforehand as weak. For the barriers against measured ones, most of which are of diffusion in the bulk and were set beside the inner hop's, in 15 cases (C, H, N and O), rev-vdW-DF2 was off by a mean 0.24 eV (18% of their mean size), and by 34% in the changes between them, which missed our mark. The first figure is 17% in RPBE, 19% in BEEF-vdW and 19% in r²SCAN+rVV10."], "members": [{"member": "1.4 on each nm²", "note": "The shallow state has one of the film's atoms 1.4 Å off its site, so its energy includes that rearrangement.", "rev-vdW-DF2": 3.21, "RPBE": 3.4, "BEEF-vdW": 3.32, "r²SCAN+rVV10": 3.52}, {"member": "5.6 on each nm²", "note": "The state on the face isn't the lowest that was found. A structure with one of the film's atoms moved by over 1.5 Å lies 0.47 eV lower, in rev-vdW-DF2 on the structures' mesh, and such structures weren't sought for themselves. The shallow state has one of the film's atoms 1.4 Å off its site, so its energy includes that rearrangement. The deep state isn't the lowest that was found. A structure with one of the film's atoms moved by over 1.5 Å lies 2.88 eV lower, in rev-vdW-DF2 on the structures' mesh, and such structures weren't sought for themselves. The top before the shallow state may be too high, as another route couldn't be settled in DFT. The search hadn't ended after 70 DFT calculations.", "rev-vdW-DF2": 2.39, "RPBE": 2.57, "BEEF-vdW": 2.51, "r²SCAN+rVV10": 2.67}], "agreement": {"margin": 0.05, "all methods": {"on_each_member's_sign": {"agree": 2, "disagree": 0}, "on_each_pair's_order": {"agree": 1, "disagree": 0}}, "RPBE against rev-vdW-DF2": {"on_each_member's_sign": {"agree": 2, "disagree": 0}, "on_each_pair's_order": {"agree": 1, "disagree": 0}, "mean_difference": 0.185, "mean_absolute_difference_as_percent_of_the_mean_size": 6.6, "mean_absolute_difference_in_changes_between_members_as_percent_of_their_mean_size": 1.2}, "BEEF-vdW against rev-vdW-DF2": {"on_each_member's_sign": {"agree": 2, "disagree": 0}, "on_each_pair's_order": {"agree": 1, "disagree": 0}, "mean_difference": 0.115, "mean_absolute_difference_as_percent_of_the_mean_size": 4.1, "mean_absolute_difference_in_changes_between_members_as_percent_of_their_mean_size": 1.2}, "r²SCAN+rVV10 against rev-vdW-DF2": {"on_each_member's_sign": {"agree": 2, "disagree": 0}, "on_each_pair's_order": {"agree": 1, "disagree": 0}, "mean_difference": 0.295, "mean_absolute_difference_as_percent_of_the_mean_size": 10.5, "mean_absolute_difference_in_changes_between_members_as_percent_of_their_mean_size": 3.7}}}, {"quantity": "the deep state's energy over that on the face, in eV", "methods_and_checks": ["Plane-wave PAW DFT in VASP 6.6.1, with its usual datasets at 450 eV. rev-vdW-DF2 made the structures, from the proposals of the learned potential PET-MAD. RPBE, BEEF-vdW and r²SCAN+rVV10 are single points on those, with all lengths scaled to each one's own lattice. The face is an ideal one, in a small cell with no other defect, and energies are electronic unless they say otherwise. The shallow zone is the first 2 to 3 Å under the face, and the deep one the next as many. The values are for one atom going under, while any others stay on the face. Our check against measurements, mostly quoted ones, had only lone atoms in pure metals, with no halogen and only two on a lattice site. It added the interstitials' zero-point energies. For the deepest H's energy against the enthalpy of solution in the bulk, in 14 cases (H), rev-vdW-DF2 was off by a mean 0.11 eV (24% of their mean size), and by 21% in the changes between them, which met our mark. The first figure is 42% in RPBE, 52% in BEEF-vdW and 23% in r²SCAN+rVV10. For the face's state against the deepest, beside the enthalpy of segregation, in 15 cases (C, S, Si and H), rev-vdW-DF2 was off by a mean 0.29 eV (23% of their mean size), and by 56% in the changes between them, which missed our mark. The first figure is 25% in RPBE, 25% in BEEF-vdW and 30% in r²SCAN+rVV10. Those on a lattice site were off by 0.70 eV (50%) and 0.75 eV (79%), against measurements that we had marked beforehand as weak. For the barriers against measured ones, most of which are of diffusion in the bulk and were set beside the inner hop's, in 15 cases (C, H, N and O), rev-vdW-DF2 was off by a mean 0.24 eV (18% of their mean size), and by 34% in the changes between them, which missed our mark. The first figure is 17% in RPBE, 19% in BEEF-vdW and 19% in r²SCAN+rVV10."], "members": [{"member": "1.4 on each nm²", "note": "The shallow state has one of the film's atoms 1.4 Å off its site, so its energy includes that rearrangement.", "rev-vdW-DF2": 4.6, "RPBE": 4.81, "BEEF-vdW": 4.78, "r²SCAN+rVV10": 4.74}, {"member": "5.6 on each nm²", "note": "The state on the face isn't the lowest that was found. A structure with one of the film's atoms moved by over 1.5 Å lies 0.47 eV lower, in rev-vdW-DF2 on the structures' mesh, and such structures weren't sought for themselves. The shallow state has one of the film's atoms 1.4 Å off its site, so its energy includes that rearrangement. The deep state isn't the lowest that was found. A structure with one of the film's atoms moved by over 1.5 Å lies 2.88 eV lower, in rev-vdW-DF2 on the structures' mesh, and such structures weren't sought for themselves. The top before the shallow state may be too high, as another route couldn't be settled in DFT. The search hadn't ended after 70 DFT calculations.", "rev-vdW-DF2": 3.36, "RPBE": 3.53, "BEEF-vdW": 3.53, "r²SCAN+rVV10": 3.45}, {"member": "9.8 on each nm²", "note": "The state on the face isn't the lowest that was found. A structure with one of the film's atoms moved by over 1.5 Å lies 6.49 eV lower, in rev-vdW-DF2 on the structures' mesh, and such structures weren't sought for themselves. The deep state isn't the lowest that was found. A structure with one of the film's atoms moved by over 1.5 Å lies 5.78 eV lower, in rev-vdW-DF2 on the structures' mesh, and such structures weren't sought for themselves.", "rev-vdW-DF2": 3.04, "RPBE": 3.11, "BEEF-vdW": 3.15, "r²SCAN+rVV10": 3.29}], "agreement": {"margin": 0.05, "all methods": {"on_each_member's_sign": {"agree": 3, "disagree": 0}, "on_each_pair's_order": {"agree": 3, "disagree": 0}}, "RPBE against rev-vdW-DF2": {"on_each_member's_sign": {"agree": 3, "disagree": 0}, "on_each_pair's_order": {"agree": 3, "disagree": 0}, "mean_difference": 0.15, "mean_absolute_difference_as_percent_of_the_mean_size": 4.1, "mean_absolute_difference_in_changes_between_members_as_percent_of_their_mean_size": 9.0}, "BEEF-vdW against rev-vdW-DF2": {"on_each_member's_sign": {"agree": 3, "disagree": 0}, "on_each_pair's_order": {"agree": 3, "disagree": 0}, "mean_difference": 0.153, "mean_absolute_difference_as_percent_of_the_mean_size": 4.2, "mean_absolute_difference_in_changes_between_members_as_percent_of_their_mean_size": 4.5}, "r²SCAN+rVV10 against rev-vdW-DF2": {"on_each_member's_sign": {"agree": 3, "disagree": 0}, "on_each_pair's_order": {"agree": 3, "disagree": 0}, "mean_difference": 0.16, "mean_absolute_difference_as_percent_of_the_mean_size": 4.4, "mean_absolute_difference_in_changes_between_members_as_percent_of_their_mean_size": 10.3}}}, {"quantity": "the barrier from the face to the shallow state, in eV", "methods_and_checks": ["Plane-wave PAW DFT in VASP 6.6.1, with its usual datasets at 450 eV. rev-vdW-DF2 made the structures, from the proposals of the learned potential PET-MAD. RPBE, BEEF-vdW and r²SCAN+rVV10 are single points on those, with all lengths scaled to each one's own lattice. The face is an ideal one, in a small cell with no other defect, and energies are electronic unless they say otherwise. The shallow zone is the first 2 to 3 Å under the face, and the deep one the next as many. The values are for one atom going under, while any others stay on the face. Our check against measurements, mostly quoted ones, had only lone atoms in pure metals, with no halogen and only two on a lattice site. It added the interstitials' zero-point energies. For the deepest H's energy against the enthalpy of solution in the bulk, in 14 cases (H), rev-vdW-DF2 was off by a mean 0.11 eV (24% of their mean size), and by 21% in the changes between them, which met our mark. The first figure is 42% in RPBE, 52% in BEEF-vdW and 23% in r²SCAN+rVV10. For the face's state against the deepest, beside the enthalpy of segregation, in 15 cases (C, S, Si and H), rev-vdW-DF2 was off by a mean 0.29 eV (23% of their mean size), and by 56% in the changes between them, which missed our mark. The first figure is 25% in RPBE, 25% in BEEF-vdW and 30% in r²SCAN+rVV10. Those on a lattice site were off by 0.70 eV (50%) and 0.75 eV (79%), against measurements that we had marked beforehand as weak. For the barriers against measured ones, most of which are of diffusion in the bulk and were set beside the inner hop's, in 15 cases (C, H, N and O), rev-vdW-DF2 was off by a mean 0.24 eV (18% of their mean size), and by 34% in the changes between them, which missed our mark. The first figure is 17% in RPBE, 19% in BEEF-vdW and 19% in r²SCAN+rVV10."], "members": [{"member": "1.4 on each nm²", "note": "The shallow state has one of the film's atoms 1.4 Å off its site, so its energy includes that rearrangement.", "rev-vdW-DF2": 3.25, "RPBE": 3.4, "BEEF-vdW": 3.34, "r²SCAN+rVV10": 3.58}, {"member": "5.6 on each nm²", "note": "The state on the face isn't the lowest that was found. A structure with one of the film's atoms moved by over 1.5 Å lies 0.47 eV lower, in rev-vdW-DF2 on the structures' mesh, and such structures weren't sought for themselves. The shallow state has one of the film's atoms 1.4 Å off its site, so its energy includes that rearrangement. The deep state isn't the lowest that was found. A structure with one of the film's atoms moved by over 1.5 Å lies 2.88 eV lower, in rev-vdW-DF2 on the structures' mesh, and such structures weren't sought for themselves. The top before the shallow state may be too high, as another route couldn't be settled in DFT. The search hadn't ended after 70 DFT calculations.", "rev-vdW-DF2": 2.7, "RPBE": 2.71, "BEEF-vdW": 2.75, "r²SCAN+rVV10": 3.02}], "agreement": {"margin": 0.05, "all methods": {"on_each_member's_sign": {"agree": 2, "disagree": 0}, "on_each_pair's_order": {"agree": 1, "disagree": 0}}, "RPBE against rev-vdW-DF2": {"on_each_member's_sign": {"agree": 2, "disagree": 0}, "on_each_pair's_order": {"agree": 1, "disagree": 0}, "mean_difference": 0.08, "mean_absolute_difference_as_percent_of_the_mean_size": 2.7, "mean_absolute_difference_in_changes_between_members_as_percent_of_their_mean_size": 25.5}, "BEEF-vdW against rev-vdW-DF2": {"on_each_member's_sign": {"agree": 2, "disagree": 0}, "on_each_pair's_order": {"agree": 1, "disagree": 0}, "mean_difference": 0.07, "mean_absolute_difference_as_percent_of_the_mean_size": 2.4, "mean_absolute_difference_in_changes_between_members_as_percent_of_their_mean_size": 7.3}, "r²SCAN+rVV10 against rev-vdW-DF2": {"on_each_member's_sign": {"agree": 2, "disagree": 0}, "on_each_pair's_order": {"agree": 1, "disagree": 0}, "mean_difference": 0.325, "mean_absolute_difference_as_percent_of_the_mean_size": 10.9, "mean_absolute_difference_in_changes_between_members_as_percent_of_their_mean_size": 1.8}}}]}